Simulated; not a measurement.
{"formula": "Co2(AsO4)Cl", "space_group": "P2_1/m", "property": "effective masses", "method": {"name": "r²SCAN+U without spin–orbit coupling or phonons, as the bare bands' conductivity masses, averaged over each edge's carriers at 300 K", "program": "The DFT code and BoltzTraP2 26.3.1"}, "notes": ["A carrier's mass is the harmonic mean over directions.", "The distance to the next band is the least at one k-point, among the states within 0.1 eV of the edge.", "The moments are held in their order, which a real crystal may have lost at 300 K. Another order, even of nearly the same energy, can halve or double a heavy mass.", "Values are capped at 50 mₑ. A heavier mass is only rough, and the interpolation's noise can make it far too light.", "These masses can depend strongly on the U, and with the same U two codes differed by a quarter in one of our tests. Real carriers in such a crystal may hop as small polarons, which are left out.", "The remaining notes are on the crystal's structure and ground state.", "In our tests on oxides, the gap in r²SCAN with a U missed measured ones by 0.5 eV on average, and was about as often too wide as too narrow.", "r²SCAN+U can choose the wrong magnetic order, or give one to a crystal that really has none."], "caution": "Some of these results are doubtful; see the notes after them.", "values": {"electron_mass_mₑ": "over 50", "electron_masses_by_direction_mₑ": {"along b": "over 50", "at 5° from [10−1]": "over 50", "at 13° from [101]": "over 50"}, "electron_density_of_states_mass_mₑ": 29, "effective_density_of_conduction_states_at_300_K_per_cm3": 4e+21, "distance_to_the_next_conduction_band_of_its_spin_eV": 0.0, "hole_mass_mₑ": 5.7, "hole_masses_by_direction_mₑ": {"along [101]": 2.5, "along b": 11, "at 18° from [10−1]": 26}, "hole_density_of_states_mass_mₑ": 12, "effective_density_of_valence_states_at_300_K_per_cm3": 1e+21, "distance_to_the_next_valence_band_of_its_spin_eV": 0.0}, "structure": {"cell": {"a": 4.979, "b": 6.672, "c": 6.791, "beta": 90.77}, "sites": [["Co", "2a", 0, 0, 0], ["Co", "2e", 0.3485, 0.25, 0.2649], ["As", "2e", 0.4928, 0.25, 0.7622], ["O", "2e", 0.2451, 0.25, 0.9396], ["O", "2e", 0.33, 0.25, 0.5494], ["O", "4f", 0.3079, 0.5468, 0.1989], ["Cl", "2e", 0.8352, 0.25, 0.2424]], "relaxed_in": "r²SCAN+U (U = 2.3 eV on Co)", "starting_structure": "a measured one from the Crystallography Open Database"}, "ground_state": {"method": "r²SCAN+U", "program": "dft", "energy_above_hull_meV_per_atom": 0, "magnetic_order": "antiferromagnetic"}, "notes_on_the_results": {"notes": ["Electrons: 65 mₑ along b, 76 at 5° from [10−1] and 400 at 13° from [101], with a harmonic mean of 97. Their density-of-states mass, with all bands and valleys, is 29.2 mₑ. Two bands of one spin meet at the edge.", "Two bands of one spin meet at the valence top.", "HSE06 puts a band edge in another valley, so the masses may differ from these.", "The magnetic cell is twice as large as the crystal's primitive cell. That folds the bands, so the next band can be the same one, brought from another wavevector."], "on_the_method": {"known_error": "We have no test on magnets or on bands as narrow as its electrons' and holes', whose masses depend strongly on the functional and the U, and whose real carriers often hop as small polarons."}}, "run_times": {"this_property": ["r²SCAN+U single point with band energies, 8 runs (32 atoms, 100 k-points, spin-polarised): from 40 s (bands at 2 k-points) to 2.0 min (bands at 197 k-points) on 16 vCPUs (AMD EPYC), summing to 13 min.", "BoltzTraP2, band interpolation and Boltzmann transport (32 atoms, 28 bands, 467 irreducible k-points): 9 s on 4 vCPUs (AMD EPYC).", "Together these used 3.3 vCPU-hours."]}}